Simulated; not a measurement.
{"formula": "CaTe", "space_group": "Fm-3m", "property": "band gap under pressure", "method": {"name": "r²SCAN+rVV10, from cells of slightly less and more volume with the shape and atoms relaxed, at 0 K", "program": "dft", "known_error": "In our tests of r²SCAN on nine mostly stiff crystals without moments, the gap's dE/d ln V was on average 1.0 eV from the measured one and its dE/dP 7 meV per GPa, though a soft crystal's error per GPa can be many times that."}, "notes": ["The slopes leave out spin–orbit coupling, which can change them.", "The remaining notes are on the crystal's structure and ground state.", "The gap in r²SCAN+rVV10 is typically 20 to 30% too narrow, by our tests.", "With spin–orbit coupling a gap in r²SCAN+rVV10 is usually too narrow, so it needn't be nearer the real one than the gap without."], "caution": "The crystal's structure or ground state is in some doubt; see the notes after the results.", "values": {"gap_slope_with_pressure_meV_per_GPa": -67.8, "gap_slope_with_log_volume_eV": 2.82, "least_direct_gap_slope_with_log_volume_eV": 1.42, "hydrostatic_bulk_modulus_GPa": 41.6}, "measured": ["The measured bulk modulus is 41.8 GPa (quoted by Rakesh Roshan et al., arXiv:2110.13857, 2021).", "Crystals usually soften as they warm, so a modulus that is measured at room temperature tends to lie below the true one at 0 K.", "Measured: bulk modulus 42 GPa (powder).", "Measured: bulk modulus 41.8 GPa (high-pressure X-ray diffraction).", "Measured: bulk modulus 41.8 GPa (rocksalt)."], "structure": {"cell": {"a": 6.348}, "sites": [["Ca", "4a", 0, 0, 0], ["Te", "4b", 0.5, 0.5, 0.5]], "relaxed_in": "r²SCAN+rVV10", "starting_structure": "a measured one from the Crystallography Open Database"}, "ground_state": {"method": "r²SCAN+rVV10", "program": "dft", "energy_above_hull_meV_per_atom": 0, "band_gap_eV": 1.88, "band_gap_with_spin_orbit_eV": 1.6, "magnetic_order": "none"}, "notes_on_the_results": {"notes": ["With 2% less and more volume (steps of 0.02 in ln V), and the shape and atoms relaxed, the pressure changes by +0.87 and −0.80 GPa, which is a bulk modulus of 41.6 GPa.", "The r²SCAN+rVV10 gap changes by −58 meV when squeezed and by +55 meV when stretched, so dE/d ln V is 2.82 eV and dE/dP is −67.8 meV per GPa.", "The least direct gap changes by −30 meV when squeezed and by +27 meV when stretched, so its dE/d ln V is 1.42 eV and its dE/dP is −34.3 meV per GPa.", "The remaining notes are on the crystal's structure and ground state.", "Learned potentials relaxed some other structures of this formula and put them higher, and DFT didn't calculate them, so one may still be lower."]}, "run_times": {"this_property": ["r²SCAN+rVV10 relaxation in a fixed cell, 3 runs (2 atoms, 9×9×9 k-mesh, 1 step): 3 to 11 s each on 4 vCPUs, summing to 17 s.", "r²SCAN+rVV10 single point with band energies, 3 runs (2 atoms, 5×5×5 k-mesh, bands at 33 k-points): 2 to 3 s each on 4 vCPUs (AMD EPYC), summing to 7 s.", "Together these used 96 vCPU-seconds."]}}